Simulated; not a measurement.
{"formula": "Cr6Ni16Si7", "space_group": "Fm-3m", "property": "orbital make-up of the electronic states", "method": {"name": "r²SCAN, with Löwdin's projections of the states", "program": "our DFT code", "known_error": "In our tests on 61 crystals, our DFT code and VASP agreed within 0.05 eV on a centre and 1 point on a share nine times in ten, but another choice of orbitals often changes a share by 10 to 60% of itself, and typically moves a centre by 0.1 eV, or by 0.3 for an early metal's d and 0.7 for a metal's p."}, "notes": ["Our DFT code projects the states on free atoms' orbitals, made orthogonal by Löwdin's method, and our own script averages over energy, so counts and shares are approximate.", "A shell's centre is the mean energy of the middle 80% of its filled states, over all its element's atoms, and its marks are the means around their 10% and 90% points. Its count includes its share of the bonds, so a formally empty shell has one too.", "Energies are from the Fermi level, and states are counted down to −12 eV, or −17 for Cr 3d and Si 3p. A shell may have gaps between its marks, so its centre is a mean and needn't be a level. Weight in a distant band can pull a mark far out, and the centre too.", "Densities of states are of both spins, and are converged to about 5%, except beside narrow peaks and in dips. Those at the Fermi level are averaged over about 0.1 eV, so beside a steep edge they take in its tail.", "The rest of the states lies in shells that aren't named, such as most elements' outer s, or in no orbital, as between the atoms. Most metals' empty p shells aren't projected on, so their neighbours' counts and shares take in part of that weight.", "The remaining notes are on the crystal's structure and ground state.", "r²SCAN can give a metal moments that are too large, or that the real one lacks, and can choose the wrong order."], "caution": "The crystal's structure or ground state is in some doubt; see the notes after the results.", "values": {"filled_shells": {"Cr 3d": {"electrons_per_atom": 5.0, "centre_eV": -1.91, "lower_mark_eV": -4.3, "upper_mark_eV": -0.6}, "Ni 3d": {"electrons_per_atom": 8.9, "centre_eV": -2.38, "lower_mark_eV": -4.4, "upper_mark_eV": -0.9}, "Si 3p": {"electrons_per_atom": 3.2, "centre_eV": -4.69, "lower_mark_eV": -6.8, "upper_mark_eV": -1.5}}, "states_at_the_fermi_level_per_eV_per_atom": 0.57, "mean_states_per_eV_per_atom_in_ranges_from_the_fermi_level": {"−1.5 to 0 eV": 1.2, "−0.3 to 0 eV": 0.56, "0 to 0.3 eV": 0.58, "0 to 1.5 eV": 0.45}, "shares_at_the_fermi_level_percent": {"Ni 3d": 51, "Cr 3d": 24, "Si 3p": 13, "the rest": 13}, "states_at_the_fermi_level_per_eV_per_atom_of_its_element": {"Cr 3d": 0.65, "Ni 3d": 0.53, "Si 3p": 0.3}}, "structure": {"cell": {"a": 11.031}, "sites": [["Cr", "24e", 0.3084, 0, 0], ["Ni", "32f", 0.1174, 0.1174, 0.1174], ["Ni", "32f", 0.3316, 0.3316, 0.3316], ["Si", "4a", 0, 0, 0], ["Si", "24d", 0, 0.25, 0.25]], "relaxed_in": "r²SCAN", "starting_structure": "a calculated one from the Materials Project"}, "ground_state": {"method": "r²SCAN", "program": "our DFT code", "energy_above_hull_meV_per_atom": 0, "magnetic_order": "ferrimagnetic"}, "notes_on_the_results": {"notes": ["Within 1.5 eV of the Fermi level the density of states, per eV and atom and averaged over about 0.1 eV, is highest (1.91) at −1.05 eV. Within 1.5 eV of the Fermi level it is lowest (0.33) at +1.00 eV.", "The remaining notes are on the crystal's structure and ground state.", "A non-collinear magnetic order, of which none was calculated, is likely to be lower.", "In its magnetic order, a distortion shifts atoms by up to 0.03 Å, which is averaged out in the structure that is given."]}, "run_times": {"this_property": ["Our DFT code, r²SCAN single point with density of states (29 atoms, 7×7×7 k-mesh, 12×12×12 k-mesh for the density of states, spin-polarised): 4.5 min on 16 vCPUs (AMD EPYC)."]}}